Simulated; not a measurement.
{"formula": "Fe2RuPt9", "space_group": "P4/mmm", "property": "magnetocrystalline anisotropy and orbital moments", "method": {"name": "r²SCAN with spin–orbit coupling, in the projected form, by second variation, summed by tetrahedra", "program": "dft", "known_error": "On 20 ferromagnetic metals in our tests, given their measured structures and orders, it had the measured easy direction for 16 and the anisotropy constant within a factor of two for 10, but another order can reverse its sign. r²SCAN has no unique form for spins that can tilt. On 60 random magnets with small cells, in the DFT code but with smearing, older PAW data and coarser k-meshes, the spin–orbit part in its multicollinear form, which we trust less, differed from the projected form's by a median of 21%, and had the other sign for 6. In the projected form, second variation came within 10% of self-consistent runs for 56 of the 58 of those that had both."}, "notes": ["With so heavy an element, second variation can be a third off a self-consistent result.", "The anisotropy is for 0 K, and includes the dipolar energy. We haven't tested the orbital moments against measurements.", "The remaining notes are on the crystal's structure and ground state.", "r²SCAN puts the magnetic metals Cr, Fe and Co too low in energy beside many of their compounds, so one that has been made can seem unstable, most of all where that element is among its competing phases.", "The magnetic orders were compared without spin–orbit coupling, which is strong on Ru, and can change which is lowest.", "r²SCAN can give a metal moments that are too large, or that the real one lacks, and can choose the wrong order."], "values": {"anisotropy_constant_MJ_per_m3": 2.68, "anisotropy_energy_meV_per_magnetic_atom": 0.99, "easy_axis": "c", "direction_is_clear_of_the_k_point_error": true, "orbital_moments_μB": {"spins along c": {"Fe": 0.057, "Ru": 0.087}, "spins along a": {"Fe": 0.074, "Ru": 0.067}}}, "structure": {"cell": {"a": 3.903, "c": 11.65}, "sites": [["Fe", "2g", 0, 0, 0.3343], ["Ru", "1a", 0, 0, 0], ["Pt", "1c", 0.5, 0.5, 0], ["Pt", "2e", 0, 0.5, 0.5], ["Pt", "2h", 0.5, 0.5, 0.3354], ["Pt", "4i", 0, 0.5, 0.1705]], "relaxed_in": "r²SCAN", "starting_structure": "a calculated one from the Alexandria database"}, "ground_state": {"method": "r²SCAN", "program": "dft", "energy_above_hull_meV_per_atom": 29, "magnetic_order": "antiferromagnetic"}, "notes_on_the_results": {"notes": ["In the calculated order, spins are parallel out to 3.86 Å, and opposed in all of the Fe–Fe pairs at 3.90 Å and in all of the Ru–Ru pairs at 3.90 Å. The real crystal's pattern can be another.", "Spin–orbit coupling is added to the collinear state by second variation. In r²SCAN the spin moments within atomic spheres are Fe ±3.60, Ru ±1.93 μB. The magnetic atoms are taken to be those of Fe and Ru.", "The easy axis is c. Spins at right angles to it, along a, cost 0.99 meV per magnetic atom more, so K = 2.68 MJ/m³, to within about 0.34 from the k-points and how they are summed.", "In meV per magnetic atom, the energy along a less that along c is made of +0.82 from spin–orbit coupling in second variation with smearing, +0.14 from removing the smearing and +0.03 from the dipolar fields between the atoms (without a sample's shape). Half the change in each element's spin–orbit energy is Fe −0.15, Ru +0.34, Pt +0.62. That splits what two elements cause together equally between them, and would add up to the first part if second order were exact.", "Orbital moments are means over a site's atoms, projected on orthogonalised (Löwdin) atomic orbitals, in second variation, and positive where parallel to the atom's spin.", "The dipolar part is summed over the spin density of the run without spin–orbit coupling. It leaves out each atom's field on itself, taking an atom to be all the points that lie nearest to it.", "In its projected form, r²SCAN sees the spin density only along the direction that is being tested, so a tilt of the spins away from that direction has no exchange field.", "The finest k-mesh has 3,456 points. The directions' energies are summed on it by tetrahedra, which have no smearing but converge more slowly with the k-mesh. The density, the spin and orbital moments and the elements' shares have a Gaussian smearing of 0.1 eV. The PAW data and the cutoff, of 627 eV, are the defaults of the DFT code."]}, "run_times": {"this_property": ["r²SCAN single point (24 atoms, 128 k-points, spin-polarised): 86 s on 8 vCPUs (Intel Xeon).", "NumPy and SciPy, dipolar sum over the spin density: 15 s on 8 vCPUs (Intel Xeon).", "r²SCAN single point with force-theorem magnetic anisotropy, continued from the converged state, 3 runs (24 atoms, 128 k-points, spin-polarised): from 6.1 min to 41 min (3,456-point k-mesh for the non-self-consistent bands) on 8 vCPUs (Intel Xeon), summing to 64 min.", "Together these used 8.7 vCPU-hours."]}}